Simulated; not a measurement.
{"formula": "SiC", "space_group": "P6_3mc", "property": "phonon-limited carrier mobility", "of": {"carriers": "electrons"}, "method": {"name": "Iterated Boltzmann equation with all phonons and electron–phonon matrix elements in PBEsol at the structure given, dipoles and quadrupoles included, on bands that our own script fitted to HSE06's, without spin–orbit coupling", "program": "ABINIT 10.8.3, and our DFT code for HSE06's bands", "known_error": "It leaves out defects, dopants and two-phonon scattering, and in our tests on ten mobilities it gave 0.7 to 3.2 times the measured value, and typically 1.7 times."}, "notes": ["The conductivity mass is the harmonic mean over three axes.", "Values without an axis are means over directions.", "The acoustic phonons' share is that of the resistivity's mean over directions, on the coarser mesh of wavevectors.", "The remaining notes are on the crystal's structure and ground state.", "A crystal with this formula and space group has been made, but this one began from another, predicted structure, and needn't have the same arrangement of atoms.", "The gap in r²SCAN is typically 20 to 30% too narrow, by our tests."], "caution": "Some of these results are doubtful; see the notes after them.", "structure": {"cell": {"a": 3.078, "c": 10.076}, "sites": [["Si", "2a", 0, 0, 0], ["Si", "2b", "1/3", "2/3", 0.25], ["C", "2a", 0, 0, 0.1874], ["C", "2b", "1/3", "2/3", 0.4381]], "relaxed_in": "r²SCAN", "starting_structure": "a calculated one from the Alexandria database"}, "values": {"drift_mobility_300K_cm2_per_V_s": 1300, "drift_mobility_by_axis_300K_cm2_per_V_s": {"a": 1300, "c": 1400}, "weighted_mobility_300K_cm2_per_V_s": 870, "diffusion_coefficient_300K_cm2_per_s": 34, "momentum_relaxation_time_300K_fs": 270, "acoustic_branches_share_of_resistance_to_nearest_5_percent": 20, "conductivity_mass_300K_in_electron_masses": 0.36, "conductivity_mass_by_axis_300K_in_electron_masses": {"a": 0.38, "c": 0.33}, "density_of_states_mass_of_all_valleys_300K_in_electron_masses": 0.76, "effective_density_of_states_300K_1e19_per_cm3": 1.7, "modelled_seebeck_coefficient_at_1e18_per_cm3_300K_microvolt_per_K": -400, "modelled_highest_power_factor_300K_microwatt_per_cm_K2": 89, "electronic_permittivity": 6.4, "static_permittivity": 9.8, "highest_phonon_energy_meV": 121}, "ground_state": {"method": "r²SCAN", "program": "our DFT code", "energy_above_hull_meV_per_atom": 0, "magnetic_order": "none"}, "notes_on_the_results": {"notes": ["The power factor isn't converged with the carriers' mesh of wavevectors.", "The electrons lie in three valleys at M.", "The permittivities are PBEsol's, with its gap widened by 1.03 eV, as much as HSE06 widens it between PBEsol's edges. 1/ε∞ − 1/ε₀, together with the polar phonons' energy, sets how strongly those of long wavelength scatter. At shorter wavelengths the scattering keeps more of PBEsol's own screening.", "The Seebeck coefficient and the power factor are from a model with these carriers alone, in which the conductivity is a power of the energy, fitted to the Boltzmann equation's solution. The power factor is the highest within the doping that the model covers, at about 2 × 10¹⁹ per cm³. The model leaves out scattering by dopants, screening by their carriers, and phonon drag. In our tests on 19 samples of seven crystals, within the doping that it covers, it gave 0.3 to 1.4 times the measured Seebeck coefficients, and typically 0.8 times. It gave 1.2 to 6 times four measured power factors. Whether a crystal with so wide a gap can be doped that far isn't calculated. With a third as many wavevectors the power factor is 44% higher, so it isn't converged and is probably too high.", "With PBEsol's own bands (conductivity mass 0.37 mₑ) and electronic permittivity (7.2), the mobility would be about the same. With a third as many wavevectors for the carriers, the mobility changes by under 2%. That is for the mean. The coarser mesh gives 1,400 in the basal plane and 1,200 along c.", "The remaining notes are on the crystal's structure and ground state.", "Another structure of this formula is level with the crystal within the error of its estimate. The estimate rests on a stored DFT result in VASP's r²SCAN, shifted by a fit to the scale of our DFT code's r²SCAN. Only the shift depends on a structure that a learned potential relaxed."]}, "run_times": {"this_property": ["ABINIT, PBEsol search for band valleys with its ground state (8 atoms): 75 s on 32 vCPUs (Intel Xeon).", "ABINIT, PBEsol DFPT electron–phonon coupling with its ground state and iterative Boltzmann mobilities (8 atoms, 50-point q-mesh, k-meshes up to 58×58×14 near the band edge): 22 min on 60 vCPUs (AMD EPYC)."]}}